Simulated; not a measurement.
{"formula": "ZrC", "space_group": "Fm-3m", "property": "the thermal expansion, the Grüneisen parameter, and the volume and bulk modulus when warm", "method": {"name": "quasi-harmonic phonons, starting from the crystal as relaxed in r²SCAN", "program": "The DFT code; the learned potential PET-OMAD; the learned potential PET-MAD; the learned potential PET-OMat", "settings": {"functional": "PBEsol", "axes": false}, "run_in": "PBEsol", "by_quantity": ["bulk modulus: PBEsol, Reuss's bound at 300 K, on the crystal relaxed again in that", "Grüneisen parameter, linear thermal expansion: PBEsol, quasi-harmonic to first order, at 300 K, on the crystal relaxed again in that", "heat capacity: PBEsol, quasi-harmonic to first order, at constant pressure, with the electrons' part, if any, at 300 K, on the crystal relaxed again in that", "mean linear thermal expansion: PBEsol, quasi-harmonic to first order, on the crystal relaxed again in that"], "in_general": "Phonons at a few wavevectors are calculated with the crystal pulled and pushed, after relaxing it in the chosen functional. Grüneisen's relation gives the expansion, at the volume of 0 K. Further anharmonicity and magnetic disorder are left out. For 50 simple crystals at 300 K, PBEsol and r²SCAN were typically 5–10% off measurement, and one time in ten a quarter off (Adachi, 2009; Corruccini and Gniewek, 1961; others). The DFT code gives the forces and stresses. Our own scripts take the compliance and the phonons by finite differences, and sum over the modes. Learned potentials, on structures that they relaxed, usually guide the choice of wavevectors and swelling.", "caveats": ["Learned potentials only chose its wavevectors and screened its stability.", "This first-order formula was chosen here over the full quasi-harmonic one because it matched measured expansions better, and this crystal may have been among those compared."]}, "values": {"mean_linear_thermal_expansion_at_300_K_by_PBEsol_in_10⁻⁶/K": 5.6, "mean_linear_thermal_expansion_from_300_to_1000_K_by_PBEsol_in_10⁻⁶/K": 6.7, "mean_Grüneisen_parameter_at_300_K_by_PBEsol": 1.58, "thermal_pressure_coefficient_at_300_K_by_PBEsol_in_MPa/K": 3.87, "Reuss_bulk_modulus_at_300_K_by_PBEsol_in_GPa": "229.8 (and 236.2 at 0 K without vibrations)", "heat_capacity_at_constant_pressure_at_300_K_by_PBEsol_in_J/(K·mol_of_atoms)": 19.0, "volume_at_300_K_with_vibrations_by_PBEsol_in_Å³_per_atom": "12.83 (and 12.72 without them)", "mean_linear_thermal_expansion_at_300_K_in_the_full_quasi-harmonic_approximation_by_PBEsol_in_10⁻⁶/K": 5.7, "share_of_the_positive_part_of_the_expansion_at_300_K_that_modes_with_a_negative_Grüneisen_parameter_cancel_by_PBEsol_in_%": 0}, "structure": {"cell": {"a": 4.711}, "sites": [["Zr", "4a", 0, 0, 0], ["C", "4b", 0.5, 0.5, 0.5]], "relaxed_in": "r²SCAN", "starting_structure": "a measured one from the Crystallography Open Database"}, "notes_on_the_results": {"notes": ["Thermal expansion, quasi-harmonic to first order, in the DFT code with PBEsol, after relaxing the crystal again in that method, to 12.72 Å³ per atom. The phonons are frozen waves at 5 special wavevectors, in supercells of up to 8 atoms, with the crystal pulled and pushed by up to 0.8%. The wavevectors were chosen by the learned potentials PET-OMAD and PET-MAD, which give 6.0 and 5.3 × 10⁻⁶/K for the mean coefficient, on structures that the potentials relaxed and DFT didn't. In our tests such a set typically missed a denser one's mean coefficient by 1%, and one time in ten by 4%.", "At 300 K the mean linear coefficient is 5.6 × 10⁻⁶/K. The mean coefficient is 2.0 at 100 K, 4.3 at 200 K, 6.2 at 400 K, 6.5 at 500 K, 6.9 at 700 K, 7.1 at 1000 K and 7.2 at 1300 K, and averages 6.7 from 300 to 1000 K. The modes and the stiffness are kept as at 0 K, so a real crystal's coefficient usually rises further when hot.", "At 300 K the coefficient is the mean Grüneisen parameter, 1.58, times the heat capacity, 2.45 J/(K cm³), over three times the bulk modulus, 231.8 GPa by Reuss's bound, all at the volume that zero-point motion gives at 0 K. The first two multiply to the thermal pressure coefficient, by which the pressure rises at fixed volume: 3.87 MPa/K. The full quasi-harmonic approximation, which lets the crystal soften as it swells and here, as a simplification, takes each frequency as a straight line in the strain, gives 5.7 × 10⁻⁶/K, which is no surer.", "The lower half of the modes, at 217 cm⁻¹ on average and with 99% of their kinetic energy on Zr, have a Grüneisen parameter of 1.66, and add 3.5 × 10⁻⁶/K to the mean coefficient. For the upper half (535 cm⁻¹, 99% on C) those are 1.46 and 2.0. In our test, a finer set of wavevectors typically moved such a parameter by under 0.1, but by up to 0.4, and a frequency by up to 6%. No mode at these wavevectors has a negative Grüneisen parameter.", "Zero-point motion changes the static crystal's volume by +0.56%, and warming to 300 K by a further +0.27%, which makes 12.83 Å³ per atom. That takes the bulk modulus from the static crystal's 236.2 GPa to 229.8. The heat capacity at 300 K is 18.9 J/(K·mol of atoms) at constant volume, and 19.0 at constant pressure. Of each, 0.1 is the electrons'.", "The calculated modes' frequencies follow, in cm⁻¹ at the volume of 0 K, with each one's Grüneisen parameter under an even pressure in brackets. At q = (1/4, 1/4, 1/4), which stands for 12.5% of the zone: 2 × 139 (1.92), 223 (1.29), 2 × 477 (1.72), 584 (1.30). At q = (1/2, 0, 0), which stands for 12.5% of the zone: 2 × 151 (0.86), 219 (2.17), 2 × 446 (1.90), 594 (1.18). At q = (3/4, 1/4, 1/4), which stands for 37.5% of the zone: 201 (1.87), 222 (1.81), 281 (1.54), 492 (1.55), 539 (1.37), 595 (1.22). At q = (1/2, 1/2, 0), which stands for 25.0% of the zone: 183 (2.41), 203 (1.22), 282 (1.49), 499 (1.61), 534 (1.42), 629 (1.18). At W, which stands for 12.5% of the zone: 2 × 244 (1.69), 251 (1.58), 2 × 518 (1.39), 591 (1.27). Here q is in the reciprocal axes of the conventional cell.", "In DFT the crystal is stable at the wavevectors that were calculated, near the volume that zero-point motion gives it, and hasn't been tested elsewhere. The electrons are smeared by 0.25 eV, which can hide an instability that comes from states near the Fermi level. The crystal is stable throughout the zone in the learned potentials PET-OMAD, PET-MAD and PET-OMat, on structures that the potentials relaxed and DFT didn't. Left out are defects, melting and other changes of phase, and any anharmonicity beyond the modes' shift with strain."], "on_the_method": {"caveats": ["The wavevectors were chosen by the learned potentials PET-OMAD and PET-MAD, which give 6.0 and 5.3 × 10⁻⁶/K for the mean coefficient, on structures that the potentials relaxed and DFT didn't. In our tests such a set typically missed a denser one's mean coefficient by 1%, and one time in ten by 4%.", "For the upper half (535 cm⁻¹, 99% on C) those are 1.46 and 2.0. In our test, a finer set of wavevectors typically moved such a parameter by under 0.1, but by up to 0.4, and a frequency by up to 6%."]}}, "run_times": {"this_calculation": ["PBEsol single point, 19 runs: from 1 s (2 atoms, 7×7×7 k-mesh) to 14 s (8 atoms, 300 k-points) on 4 vCPUs (Intel Xeon), summing to 2.3 min.", "PBEsol relaxation, 2 runs (2 atoms): 3 s (15×15×15 k-mesh, 5 steps) and 4 s (20×20×20 k-mesh, 4 steps) on 4 vCPUs (Intel Xeon).", "The learned potential PET-OMAD, relaxation, and quasi-harmonic phonons in supercells (2-atom unit cell): 34 s on 4 vCPUs (AMD EPYC).", "The learned potential PET-MAD, relaxation, and quasi-harmonic phonons in supercells (2-atom unit cell): 42 s on 4 vCPUs (AMD EPYC).", "The learned potential PET-OMat, relaxation, and quasi-harmonic phonons in supercells (2-atom unit cell): 35 s on 4 vCPUs (AMD EPYC).", "Together these used 17 vCPU-minutes."]}}